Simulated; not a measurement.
{"formula": "Ni3CuN", "space_group": "Pm-3m", "property": "magnetic ground state among collinear orders", "method": {"name": "r²SCAN", "program": "dft", "known_error": "On metals of V to Ni other than oxides and halides in our tests, it told rightly whether a magnet has a net moment or is an antiferromagnet in 82 of 96, made strong magnets' net moments 14% too large on average, and gave moments to 13 of 22 that have no magnetic order. Its competing phases and elements may have used any of our builds. Put on one zero, their energies agreed within 0.13 meV per atom in nine of ten, but about one magnetic run in fifty ended in another state."}, "notes": ["The moments are spins alone, and a site's is that within a sphere whose radius is about 0.4 of its atom's shortest bond.", "Moments that are too large can reverse the polarisation's sign, as they do in iron.", "In our tests r²SCAN made most magnetic metals' net moments too large, a few by over half. A weak moment can be several times too large, and even a large one may not be real."], "caution": "Some of these results are doubtful; see the notes after them.", "values": {"magnetic_order": "ferromagnetic", "kind_of_order_is_decided_in_this_method": true, "net_moment_μB_per_formula_unit": 1.02, "magnetisation_T": 0.23, "site_moments_μB": {"Ni": 0.31, "N": 0.09}, "spin_polarisation_at_fermi_level_percent": -43, "list_of_orders": [{"order": "parallel spins", "energy_meV_per_magnetic_atom": 0}, {"order": "no moments", "energy_meV_per_magnetic_atom": 6.7}]}, "structure": {"cell": {"a": 3.702}, "sites": [["Ni", "3c", 0, 0.5, 0.5], ["Cu", "1a", 0, 0, 0], ["N", "1b", 0.5, 0.5, 0.5]], "relaxed_in": "r²SCAN", "starting_structure": "a calculated one from the Materials Project"}, "ground_state": {"method": "r²SCAN", "program": "dft", "energy_above_hull_meV_per_atom": 0}, "notes_on_the_results": {"notes": ["By their coarse meshes of k-points, the list's energies can be several meV off.", "The polarisation is averaged over about 0.1 eV, and is negative since it favours the minority spin.", "The pairs that N bridges at over 140° are Ni–N–Ni at 3.70 Å (180°). DFT often gives a metal weak moments that the real one lacks, so this one's may not be real.", "This is the lowest state found from seven collinear starts. The list's distances and energies, per Ni, are from rougher runs with fewer k-points, on the structure relaxed from parallel spins. With the full k-points, and relaxed only where that promised a gain, the best other state lies 9.4 meV per Ni higher."]}}